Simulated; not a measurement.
{"formula": "Y3Ru2Ge7", "space_group": "Cmmm", "property": "orbital make-up of the electronic states", "method": {"name": "r²SCAN, with Löwdin's projections of the states", "program": "our DFT code", "known_error": "In our tests on 61 crystals, our DFT code and VASP agreed within 0.05 eV on a centre and 1 point on a share nine times in ten, but another choice of orbitals often changes a share by 10 to 60% of itself, and typically moves a centre by 0.1 eV, or by 0.3 for an early metal's d and 0.7 for a metal's p."}, "notes": ["Our DFT code projects the states on free atoms' orbitals, made orthogonal by Löwdin's method, and our own script averages over energy, so counts and shares are approximate.", "A shell's centre is the mean energy of the middle 80% of its filled states, over all its element's atoms, and its marks are the means around their 10% and 90% points. Its count includes its share of the bonds, so a formally empty shell has one too.", "Energies are from the Fermi level, and states are counted down to −12 eV, or −17 for Y 4d, Ge 4s and Ge 4p. A shell may have gaps between its marks, so its centre is a mean and needn't be a level. Weight in a distant band can pull a mark far out, and the centre too.", "Densities of states are of both spins, and are converged to about 5%, except beside narrow peaks and in dips. Those at the Fermi level are averaged over about 0.1 eV, so beside a steep edge they take in its tail.", "The rest of the states lies in shells that aren't named, such as most elements' outer s, or in no orbital, as between the atoms. Most metals' empty p shells aren't projected on, so their neighbours' counts and shares take in part of that weight.", "The d shell of Y is wide enough to take in part of the neighbours' states, so its weight in the filled states and at the Fermi level can be too high."], "structure": {"cell": {"a": 4.333, "b": 25.327, "c": 4.259}, "sites": [["Y", "2a", 0, 0, 0], ["Y", "4j", 0, 0.3164, 0.5], ["Ru", "4i", 0, 0.1276, 0], ["Ge", "2c", 0.5, 0, 0.5], ["Ge", "4i", 0, 0.2221, 0], ["Ge", "4i", 0, 0.414, 0], ["Ge", "4j", 0, 0.0848, 0.5]], "relaxed_in": "r²SCAN", "starting_structure": "a calculated one from the Alexandria database"}, "values": {"filled_shells": {"Y 4d": {"electrons_per_atom": 2.1, "centre_eV": -2.83, "lower_mark_eV": -8.7, "upper_mark_eV": -0.5}, "Ru 4d": {"electrons_per_atom": 7.5, "centre_eV": -2.82, "lower_mark_eV": -5.3, "upper_mark_eV": -0.9}, "Ge 4s": {"electrons_per_atom": 1.4, "centre_eV": -8.77, "lower_mark_eV": -11.0, "upper_mark_eV": -3.9}, "Ge 4p": {"electrons_per_atom": 2.7, "centre_eV": -3.3, "lower_mark_eV": -7.3, "upper_mark_eV": -0.9}}, "states_at_the_fermi_level_per_eV_per_atom": 0.37, "mean_states_per_eV_per_atom_in_ranges_from_the_fermi_level": {"−1.5 to 0 eV": 0.55, "−0.3 to 0 eV": 0.36, "0 to 0.3 eV": 0.39, "0 to 1.5 eV": 0.36}, "shares_at_the_fermi_level_percent": {"Ge 4p": 36, "Y 4d": 27, "Ru 4d": 24, "Ge 4s": 7, "the rest": 5}, "states_at_the_fermi_level_per_eV_per_atom_of_its_element": {"Y 4d": 0.4, "Ru 4d": 0.54, "Ge 4s": 0.046, "Ge 4p": 0.23}}, "ground_state": {"method": "r²SCAN", "program": "our DFT code", "energy_above_hull_meV_per_atom": 50, "magnetic_order": "none"}, "notes_on_the_results": {"notes": ["Within 1.5 eV of the Fermi level the density of states, per eV and atom and averaged over about 0.1 eV, is highest (0.86) at the lower end of that range. Within 1.5 eV of the Fermi level it is lowest (0.21) at +1.15 eV."]}, "run_times": {"this_property": ["Our DFT code, r²SCAN single point with density of states (12 atoms, 8×8×8 k-mesh, 3,600-point k-mesh for the density of states): 73 s on 16 vCPUs (AMD EPYC)."]}}